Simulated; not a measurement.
{"formula": "Ca4RuGa", "space_group": "C2/c", "property": "Mössbauer parameters", "of": {"nucleus": "99Ru"}, "method": {"name": "r²SCAN", "program": "dft", "known_error": "In our tests its isomer shifts missed 11 measured ones by 0.06 mm/s on average, of a range of 1.9."}, "notes": ["The parameters are for atoms at rest. Velocities are for the γ ray of 89.4 keV. The coupling is eQVzz, for the excited level's tabulated quadrupole moment Q of +231 mb (Stone, IAEA, INDC(NDS)-0833, 2021).", "The isomer shift is against Ru metal, from the density at the nucleus by a straight line that is fitted to the measured shifts of 11 sites. Four of those are complex ions, which we calculated in salts of our own choice. We haven't compared this nucleus's calculated couplings with measured ones."], "caution": "Some of these results are doubtful; see the notes after them.", "structure": {"cell": {"a": 9.111, "b": 14.05, "c": 5.363, "beta": 108.05}, "sites": [["Ca", "8f", 0.1203, 0.1751, 0.0655], ["Ca", "8f", 0.195, 0.4287, 0.3503], ["Ru", "4e", 0, 0.0015, 0.25], ["Ga", "4e", 0, 0.6351, 0.25]], "relaxed_in": "r²SCAN", "starting_structure": "a calculated one from the Alexandria database"}, "values": {"sites": {"Ru": {"isomer_shift_mm_per_s": 0.12, "quadrupole_coupling_mm_per_s": 0.38, "Vzz_1e21_V_per_m2": 4.95, "asymmetry": 0.45, "Vzz_axis": "along c (towards a neighbouring Ru)"}}}, "ground_state": {"method": "r²SCAN", "program": "dft", "energy_above_hull_meV_per_atom": 74, "magnetic_order": "none"}, "notes_on_the_results": {"notes": ["At Ru, a coarser mesh of k-points changes the quadrupole coupling by 0.07 mm/s.", "By Löwdin's projections, Ru's d orbitals hold 7.58 electrons, and dxy + dx²−y² − (dxz + dyz)/2 − dz² is +0.44, with z along the axis of Vzz. These counts move charge from anions to cations, so they compare only between sites with like neighbours, and to about 0.03 electron. A positive imbalance makes Vzz more positive, but uneven p orbitals, which aren't counted, often outweigh it."]}, "run_times": {"this_property": ["r²SCAN single point with electric field gradients, 2 runs (12 atoms): 25 s (324 k-points) and 30 s (576 k-points) on 16 vCPUs (Intel Xeon).", "r²SCAN single point (12 atoms, 324 k-points): 32 s on 16 vCPUs (Intel Xeon).", "Together these used 23 vCPU-minutes."]}}